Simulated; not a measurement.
{"formula": "C23H16", "space_group": "P-1", "property": "electric field gradients and quadrupole couplings", "method": {"name": "r²SCAN+rVV10", "program": "dft", "known_error": "In our tests on 74 crystals, 83 quadrupole couplings of various elements lay typically 10% from the measured ones, and within 25% four times in five, though small ones can be far off."}, "notes": ["The gradients are for atoms at rest. Vzz is the tensor's principal value of largest size. A coupling is the size of eQVzz/h, for the isotope's tabulated quadrupole moment Q (Stone, IAEA, INDC(NDS)-0833, 2021). A site's number counts its element's sites in the structure's order.", "Our tests had no ²H. Where water or a CH₃, NH₃ or NH₄ group turns, a measured coupling is an average, and can be far smaller.", "The remaining notes are on the crystal's structure and ground state.", "In a crystal of molecules, the gap in r²SCAN+rVV10 was typically 35 to 45% narrower than by G₀W₀ in our tests."], "structure": {"cell": {"a": 8.411, "b": 9.657, "c": 10.088, "alpha": 107.88, "beta": 100.22, "gamma": 105.09}, "sites": [["C", "2i", 0.023, 0.265, 0.4009], ["C", "2i", 0.07, 0.28, 0.2797], ["C", "2i", 0.1084, 0.3794, 0.5372], ["C", "2i", 0.1178, 0.9006, 0.2509], ["C", "2i", 0.1358, 0.7664, 0.1639], ["C", "2i", 0.2032, 0.4093, 0.2917], ["C", "2i", 0.2021, 0.9648, 0.3985], ["C", "2i", 0.2349, 0.6916, 0.222], ["C", "2i", 0.2394, 0.5094, 0.5505], ["C", "2i", 0.2495, 0.4218, 0.1601], ["C", "2i", 0.2549, 0.5518, 0.1249], ["C", "2i", 0.2784, 0.2938, 0.0619], ["C", "2i", 0.2787, 0.551, 0.9889], ["C", "2i", 0.2897, 0.1639, 0.0956], ["C", "2i", 0.2872, 0.526, 0.4293], ["C", "2i", 0.3015, 0.4281, 0.8928], ["C", "2i", 0.303, 0.2971, 0.9264], ["C", "2i", 0.3011, 0.8919, 0.4575], ["C", "2i", 0.3174, 0.043, -0.0006], ["C", "2i", 0.318, 0.7557, 0.3719], ["C", "2i", 0.3321, 0.1714, 0.8297], ["C", "2i", 0.3381, 0.0459, 0.8647], ["C", "2i", 0.4161, 0.6726, 0.4394], ["H", "2i", 0.0015, 0.191, 0.1734], ["H", "2i", 0.0367, 0.954, 0.2038], ["H", "2i", 0.0807, 0.8357, 0.6109], ["H", "2i", 0.0675, 0.7153, 0.0493], ["H", "2i", 0.0693, 0.3684, 0.6314], ["H", "2i", 0.1895, 0.0705, 0.4668], ["H", "2i", 0.2776, 0.1601, 0.1995], ["H", "2i", 0.2844, 0.6533, 0.9638], ["H", "2i", 0.3045, 0.6014, 0.6561], ["H", "2i", 0.3249, 0.4317, 0.7916], ["H", "2i", 0.3258, 0.9457, 0.0288], ["H", "2i", 0.3514, 0.1774, 0.7278], ["H", "2i", 0.3613, 0.9498, 0.791], ["H", "2i", 0.369, 0.9418, 0.5721], ["H", "2i", 0.4867, 0.7449, 0.5523], ["H", "2i", 0.5092, 0.645, 0.3814]], "relaxed_in": "r²SCAN+rVV10", "starting_structure": "a measured one from the Crystallography Open Database"}, "values": {"sites": {"C1": {"Vzz_1e21_V_per_m2": 2.89, "asymmetry": 0.11}, "C2": {"Vzz_1e21_V_per_m2": 2.8, "asymmetry": 0.23}, "C3": {"Vzz_1e21_V_per_m2": 3.05, "asymmetry": 0.09}, "C4": {"Vzz_1e21_V_per_m2": 2.93, "asymmetry": 0.12}, "C5": {"Vzz_1e21_V_per_m2": 2.83, "asymmetry": 0.18}, "C6": {"Vzz_1e21_V_per_m2": 2.25, "asymmetry": 0.48}, "C7": {"Vzz_1e21_V_per_m2": 2.93, "asymmetry": 0.14}, "C8": {"Vzz_1e21_V_per_m2": 2.38, "asymmetry": 0.41}, "C9": {"Vzz_1e21_V_per_m2": 2.53, "asymmetry": 0.3}, "C10": {"Vzz_1e21_V_per_m2": 2.19, "asymmetry": 0.32}, "C11": {"Vzz_1e21_V_per_m2": 2.47, "asymmetry": 0.26}, "C12": {"Vzz_1e21_V_per_m2": 2.61, "asymmetry": 0.14}, "C13": {"Vzz_1e21_V_per_m2": 2.72, "asymmetry": 0.39}, "C14": {"Vzz_1e21_V_per_m2": 2.98, "asymmetry": 0.24}, "C15": {"Vzz_1e21_V_per_m2": 2.68, "asymmetry": 0.4}, "C16": {"Vzz_1e21_V_per_m2": 2.83, "asymmetry": 0.3}, "C17": {"Vzz_1e21_V_per_m2": 2.83, "asymmetry": 0.13}, "C18": {"Vzz_1e21_V_per_m2": 2.59, "asymmetry": 0.26}, "C19": {"Vzz_1e21_V_per_m2": 2.95, "asymmetry": 0.17}, "C20": {"Vzz_1e21_V_per_m2": 2.64, "asymmetry": 0.4}, "C21": {"Vzz_1e21_V_per_m2": 2.72, "asymmetry": 0.34}, "C22": {"Vzz_1e21_V_per_m2": 2.84, "asymmetry": 0.24}, "C23": {"Vzz_1e21_V_per_m2": -0.77, "asymmetry": 0.25}, "H1": {"Vzz_1e21_V_per_m2": 2.84, "asymmetry": 0.06, "Vzz_axis": "towards a neighbouring C", "isotope": "2H", "quadrupole_coupling_size_MHz": 0.196, "highest_NQR_line_MHz": 0.15}, "H2": {"Vzz_1e21_V_per_m2": 2.89, "asymmetry": 0.06, "Vzz_axis": "towards a neighbouring C", "isotope": "2H", "quadrupole_coupling_size_MHz": 0.2, "highest_NQR_line_MHz": 0.153}, "H3": {"Vzz_1e21_V_per_m2": 2.9, "asymmetry": 0.05, "Vzz_axis": "towards a neighbouring C", "isotope": "2H", "quadrupole_coupling_size_MHz": 0.201, "highest_NQR_line_MHz": 0.153}, "H4": {"Vzz_1e21_V_per_m2": 2.85, "asymmetry": 0.06, "Vzz_axis": "towards a neighbouring C", "isotope": "2H", "quadrupole_coupling_size_MHz": 0.197, "highest_NQR_line_MHz": 0.151}, "H5": {"Vzz_1e21_V_per_m2": 2.85, "asymmetry": 0.06, "Vzz_axis": "towards a neighbouring C", "isotope": "2H", "quadrupole_coupling_size_MHz": 0.197, "highest_NQR_line_MHz": 0.151}, "H6": {"Vzz_1e21_V_per_m2": 2.86, "asymmetry": 0.06, "Vzz_axis": "towards a neighbouring C", "isotope": "2H", "quadrupole_coupling_size_MHz": 0.198, "highest_NQR_line_MHz": 0.152}, "H7": {"Vzz_1e21_V_per_m2": 2.87, "asymmetry": 0.05, "Vzz_axis": "towards a neighbouring C", "isotope": "2H", "quadrupole_coupling_size_MHz": 0.199, "highest_NQR_line_MHz": 0.152}, "H8": {"Vzz_1e21_V_per_m2": 2.89, "asymmetry": 0.07, "Vzz_axis": "towards a neighbouring C", "isotope": "2H", "quadrupole_coupling_size_MHz": 0.2, "highest_NQR_line_MHz": 0.153}, "H9": {"Vzz_1e21_V_per_m2": 2.86, "asymmetry": 0.07, "Vzz_axis": "towards a neighbouring C", "isotope": "2H", "quadrupole_coupling_size_MHz": 0.198, "highest_NQR_line_MHz": 0.152}, "H10": {"Vzz_1e21_V_per_m2": 2.89, "asymmetry": 0.07, "Vzz_axis": "towards a neighbouring C", "isotope": "2H", "quadrupole_coupling_size_MHz": 0.199, "highest_NQR_line_MHz": 0.153}, "H11": {"Vzz_1e21_V_per_m2": 2.88, "asymmetry": 0.06, "Vzz_axis": "towards a neighbouring C", "isotope": "2H", "quadrupole_coupling_size_MHz": 0.199, "highest_NQR_line_MHz": 0.152}, "H12": {"Vzz_1e21_V_per_m2": 2.88, "asymmetry": 0.07, "Vzz_axis": "towards a neighbouring C", "isotope": "2H", "quadrupole_coupling_size_MHz": 0.199, "highest_NQR_line_MHz": 0.153}, "H13": {"Vzz_1e21_V_per_m2": 2.9, "asymmetry": 0.06, "Vzz_axis": "towards a neighbouring C", "isotope": "2H", "quadrupole_coupling_size_MHz": 0.2, "highest_NQR_line_MHz": 0.154}, "H14": {"Vzz_1e21_V_per_m2": 2.91, "asymmetry": 0.07, "Vzz_axis": "towards a neighbouring C", "isotope": "2H", "quadrupole_coupling_size_MHz": 0.201, "highest_NQR_line_MHz": 0.154}, "H15": {"Vzz_1e21_V_per_m2": 2.76, "asymmetry": 0.02, "Vzz_axis": "towards a neighbouring C", "isotope": "2H", "quadrupole_coupling_size_MHz": 0.191, "highest_NQR_line_MHz": 0.144}, "H16": {"Vzz_1e21_V_per_m2": 2.71, "asymmetry": 0.01, "Vzz_axis": "towards a neighbouring C", "isotope": "2H", "quadrupole_coupling_size_MHz": 0.188, "highest_NQR_line_MHz": 0.141}}}, "ground_state": {"method": "r²SCAN+rVV10", "program": "dft", "energy_above_hull_meV_per_atom": 149, "magnetic_order": "none"}, "notes_on_the_results": {"notes": ["The remaining notes are on the crystal's structure and ground state.", "Its volume ends 6% smaller than in the measured structure from which it began. The calculation leaves out thermal and zero-point expansion."]}, "run_times": {"this_property": ["r²SCAN+rVV10 single point with electric field gradients (78 atoms, 64 k-points): 55 s on 16 vCPUs (Intel Xeon)."]}}